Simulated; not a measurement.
{"formula": "ScMg6Zn6", "space_group": "Immm", "property": "electric field gradients and quadrupole couplings", "method": {"name": "r²SCAN", "program": "dft", "known_error": "In our tests on 74 crystals, 83 quadrupole couplings of various elements lay typically 10% from the measured ones, and within 25% four times in five, though small ones can be far off."}, "notes": ["The gradients are for atoms at rest. Vzz is the tensor's principal value of largest size. A coupling is the size of eQVzz/h, for the isotope's tabulated quadrupole moment Q (Stone, IAEA, INDC(NDS)-0833, 2021). A site's number counts its element's sites in the structure's order."], "values": {"sites": {"Sc": {"Vzz_1e21_V_per_m2": 1.07, "asymmetry": 0.14, "Vzz_axis": "along c (towards a neighbouring Mg)", "isotope": "45Sc", "quadrupole_coupling_size_MHz": 5.7, "highest_NQR_line_MHz": 1.22}, "Mg1": {"Vzz_1e21_V_per_m2": -0.42, "asymmetry": 0.43, "isotope": "25Mg", "quadrupole_coupling_size_MHz": 2.04, "highest_NQR_line_MHz": 0.593}, "Mg2": {"Vzz_1e21_V_per_m2": 0.59, "asymmetry": 0.48, "isotope": "25Mg", "quadrupole_coupling_size_MHz": 2.85, "highest_NQR_line_MHz": 0.821}, "Mg3": {"Vzz_1e21_V_per_m2": -0.32, "asymmetry": 0.01, "isotope": "25Mg", "quadrupole_coupling_size_MHz": 1.52, "highest_NQR_line_MHz": 0.456}, "Zn1": {"Vzz_1e21_V_per_m2": 1.42, "asymmetry": 0.6, "isotope": "67Zn", "quadrupole_coupling_size_MHz": 4.2, "highest_NQR_line_MHz": 1.19}, "Zn2": {"Vzz_1e21_V_per_m2": 1.25, "asymmetry": 0.51, "isotope": "67Zn", "quadrupole_coupling_size_MHz": 3.7, "highest_NQR_line_MHz": 1.06}}}, "structure": {"cell": {"a": 5.259, "b": 9.267, "c": 9.496}, "sites": [["Sc", "2a", 0, 0, 0], ["Mg", "4g", 0, 0.3446, 0], ["Mg", "4h", 0, 0.312, 0.5], ["Mg", "4i", 0, 0, 0.3442], ["Zn", "4j", 0.5, 0, 0.2241], ["Zn", "8k", 0.25, 0.25, 0.25]], "relaxed_in": "r²SCAN", "starting_structure": "a calculated one from the Alexandria database"}, "ground_state": {"method": "r²SCAN", "program": "dft", "energy_above_hull_meV_per_atom": 43, "magnetic_order": "none"}, "notes_on_the_results": {"notes": ["At Mg1, Mg2, Mg3, Zn1 and Zn2, a coarser mesh of k-points may change the gradient by up to a quarter, or by 0.04 × 10²¹ V/m² where it is small."]}, "run_times": {"this_property": ["r²SCAN single point with electric field gradients, 2 runs (13 atoms): 6 s (384 k-points) and 22 s (864 k-points) on 16 vCPUs."]}}